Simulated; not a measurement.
{"formula": "IrPdIn2", "space_group": "P4/mmm", "property": "optical response and colour of a metal", "method": {"name": "r²SCAN", "program": "dft", "known_error": "In our tests on 21 metals, its reflectance near 633 nm missed the measured one by 4 percentage points in the median, but by 19 to 28 in copper, TiN and AuAl₂, and in an earlier test by 38 in VN."}, "notes": ["The spectrum is that of independent particles, without local fields or spin–orbit coupling. The free electrons' damping isn't calculated, but taken as 0.1 eV. The transitions between bands are smeared by 0.1 eV, and their lifetimes, which would smooth peaks and dips, are left out.", "A reflectance is a flat surface's at normal incidence, and the colour is that of its mirror reflection in daylight. They and ε are means over polarisations. The film is free-standing and has that mean ε, and the sunlight is AM1.5G. The sphere is far smaller than the wavelength, and a value for a range is a mean over photon energy.", "The lowest plasmon is taken as the first energy at which ε₁ rises through zero with an ε₂ under 2, or under 5 if that zero is sharp. The strongest peak of energy loss can lie far higher. Over 8 eV ε₁ often grazes zero, so the plasmon can be many eV wide, and another zero could have counted. Its energy hasn't been tested against measurement."], "structure": {"cell": {"a": 3.072, "c": 7.245}, "sites": [["Ir", "1a", 0, 0, 0], ["Pd", "1b", 0, 0, 0.5], ["In", "2h", 0.5, 0.5, 0.2448]], "relaxed_in": "r²SCAN", "starting_structure": "a calculated one from the Alexandria database"}, "values": {"unscreened_plasma_energy_of_free_electrons_eV": 6.05, "least_unscreened_plasma_energy_over_polarisations_eV": 5.45, "polarisation_of_plasmon_and_onset": "along c", "lowest_plasmon_eV": 14.47, "interband_onset_eV": null, "reflectance_percent": {"450 nm": 44, "550 nm": 48, "633 nm": 49, "650 nm": 49}, "permittivity_at_633_nm": {"ε1": 1.6, "ε2": 15}, "interband_ε2": {"0.5 eV": 20, "0.75 eV": 14, "1 eV": 12, "1.25 eV": 12, "1.5 eV": 11, "2 eV": 14, "3 eV": 13, "5 eV": 9.0}, "colour_CIELAB": {"L*": 74, "a*": 0, "b*": 3, "C*": 3}, "sunlight_absorbed_by_an_opaque_piece_percent": 44, "daylight_through_a_10_nm_film_percent": 31, "width_of_hyperbolic_range_eV": 0.0, "absorption_of_a_small_sphere_in_water_um2_per_um3": {"400 to 700 nm": 17, "700 to 1350 nm": 8.0}, "mean_interband_ε2_from_800_to_2500_nm": 13}, "ground_state": {"method": "r²SCAN", "program": "dft", "energy_above_hull_meV_per_atom": 35, "magnetic_order": "none"}, "notes_on_the_results": {"notes": ["The free electrons' plasma energy is 6.05 eV (5.4 across c and 7.1 along c). The plasmon is given for light polarised along c, where the crystal conducts best. That polarisation's ε₁ first rises through zero at 2.62 eV, but with an ε₂ of 11 that is too damped to count as a plasmon. The lowest zero that is sharp, or has little loss, is the plasmon at 14.47 eV.", "Up to 8 eV, the mean ε₂ of the transitions between bands has local peaks of 14 at 2.0 eV and 10 at 5.9 eV. For light polarised along c, the ε₂ of the transitions between bands is already over 1 at 0.3 eV, the lowest energy that is looked at, so no onset is given. A clear window, in which it stays under 1 just above the plasmon, is looked for only where the plasmon lies under 5 eV.", "At 633 nm, by axis, ε is 4.6 + 16i across c and −4.3 + 12i along c. Depending on the polarisation, it reflects 46% across c and 54% along c, a contrast of 8 points.", "Between 0.5 and 5 eV, a small sphere of it in water absorbs with its most prominent peak at 4.12 eV, where its cross-section for each volume is 43 μm² per μm³ and ε is −0.41 + 7.8i for the polarisation that absorbs most. The sphere's plasmon needs ε₁ near −3.5 and a small ε₂.", "From 1.36 eV to 2.62 eV, ε₁ is negative for one polarisation and positive for another, and that is the widest of several such stretches. But to count as hyperbolic it has to be larger in size than ε₂ in both, and no such range is 0.05 eV wide. Within that stretch it comes nearest at 1.68 eV, where ε is 7.2 + 14i across c and −9.1 + 13i along c."]}, "run_times": {"this_property": ["r²SCAN single point with independent-particle optics (4 atoms, 784 k-points, 196-point k-mesh for the optics, 63 bands, k·p interpolation between the k-points): 29 s on 4 vCPUs (AMD EPYC)."]}}